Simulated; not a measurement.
{"title": "On HfF₄(100), one Hf atom takes 1 acac in exchange for the surface's halide", "sort": "ligand exchange", "process": "A model of a step in thermal atomic layer etching. Materials and reagents are varied systematically, so this pair needn't be a known or workable etch.", "surface": "HfF₄(100). The reacting atom is one of the top Hf atoms, chosen for its low coordination. It starts with 6 F as neighbours, of which 1 F is terminal.", "notation": "Each energy is that of its equation's right side less the left, so it's negative where energy is released. What isn't in square brackets is a gas. acac is acetylacetonate.", "series": [{"series": "On fluorides and fluorinated surfaces, a metal atom takes 1 acac in exchange for the surface's halide", "what_changes": "the surface", "here": "HfF₄(100)"}, {"series": "On surfaces of HfF₄, a metal atom takes 1 acac in exchange for the surface's halide", "what_changes": "the face or the site", "here": "HfF₄(100)"}, {"series": "On HfF₄(100), one Hf atom takes 1 of an anionic ligand in exchange for the surface's halide", "what_changes": "the ligand", "here": "acac"}, {"series": "On HfF₄(100), one Hf atom takes one acac after another", "what_changes": "their number", "here": 1}], "method": {"slab": "The slab was cut from the crystal, at r²SCAN+rVV10's lattice, as a stoichiometric and nonpolar one whose ending the learned potential PET-MAD chose. Both its sides were relaxed in r²SCAN+rVV10 before its lowest atoms were held. For this record DFT relaxed all but the 54 held atoms of the slab's 160 (Hf₃₂F₁₂₈), in a periodic cell of 12.51 by 12.51 Å at 104° (1.52 nm²) that is 32.5 Å high.", "dft": "Plane-wave PAW DFT in our DFT code, with a cutoff of 570 eV (around which the plane waves fade out), the Γ point alone, Gaussian smearing of 0.02 eV and a dipole correction. Each gas is one molecule in a box, at the same cutoff. Structures were converged on r²SCAN+rVV10's own forces, to 0.03 eV/Å unless a doubt says otherwise, by our optimiser, in which a learned potential only chooses the next point. Each energy is then a single point with a search for lower electronic states, magnetic ones included. The values in HSE06-D3(BJ), rev-vdW-DF2, RPBE and ωB97M-V are such single points on r²SCAN+rVV10's structures, and not those methods' own minima or saddles. RPBE has no dispersion term, so can put a state that dispersion binds, as it does a large adsorbed molecule, far too high.", "search": "Each changed surface was searched with the potential PET-MAD-S 1.6, learned from r²SCAN without spin, with D3(BJ) added, in 144 to 480 relaxations from random starts, short hot dynamics, ligands placed anew and hops of anions. Only forms in which every ligand is whole and bonded to the reacting atom, and no other metal atom has moved by over 1.6 Å, were counted. Those counts include a deeper search, from new starts and with more moves of anions, for the surface without its Hf atom and 4 F. The vacancy was also searched without the limit on moves, which gained 0.1 eV at most. Molecules' shapes and spins were searched with the learned potential OrbMol-v2. DFT relaxed the lowest one or few of each, and its own lowest is given. A lower form may exist.", "crystal": "The bulk crystal is HfF₄ in the space group C2/c, relaxed in r²SCAN+rVV10, with a 3×3×4 mesh of k-points."}, "known_errors": ["This sort missed our check against the temperatures at which chlorosilanes and TiCl₄ begin to etch fluoride powders, which tests only an order. Over 17 cases, the energy of an atom's whole removal from one flat face in r²SCAN+rVV10 put 28 of 38 like pairs (74%) in the measured order, where the mark was 75% and chance gives 50%. Those cases rest on seven slabs, and no other ligand or sort of surface was tested.", "A search with twice the effort and another seed led DFT to a form of one of the changed surfaces over 0.1 eV lower in 11 of 46 repeated cases (by up to 1.33 eV). Those repeats were made without any deeper search. On halides, slabs with 1.5 to 2.1 times the atoms changed 12 cases' energies by 0.076 eV on average (2.1% of their mean size), and by at most 0.22. VASP, on the same structures and where it found the same total moments, changed 26 cases' energies by 0.035 eV on average (1.3% of their mean size), and by at most 0.18. A finer k-mesh changed 24 cases' energies by 0.007 eV on average (0.2% of their mean size), and by at most 0.08.", "With two or more ligands on the atom, one search alone can miss a far lower form. ", "Molecules and crystals passed our check of the changes between like cases, against measured or tabulated enthalpies, which include the vibrations that these energies lack. r²SCAN+rVV10's mean errors, with their shares of the enthalpies' mean size, were 0.17 eV (5%) for 19 sublimations of halides, 0.10 eV (9%) for 13 gaseous dimers and adducts, 0.31 eV (33%) for 9 gas reactions that each exchange two to four F for Cl (half of it from InF₃ alone) and 0.33 eV (35%) for 4 reactions that form gaseous acetylacetonates. In the first two groups its values mostly lie above the enthalpies. On r²SCAN+rVV10's structures the four shares were 4, 8, 50 and 52% in HSE06-D3(BJ); 11, 10, 39 and 46% in rev-vdW-DF2; 43, 42, 41 and 53% in RPBE; 4, 5, 35 and 24% in ωB97M-V.", "Energies are electronic ones, extrapolated to no smearing, with no zero-point, thermal or entropy terms and no spin–orbit coupling. They hold for this slab and coverage, and the slab's size wasn't varied for this case.", "These are differences between minima. No barrier was calculated, nor any decomposition of the ligands, and each gas is the one written molecule, though some would condense or form larger ones."], "values": [{"quantity": "energy to take up the last ligand from its acid", "definition": "[the starting surface] + Hacac → [the surface with 1 acac on its Hf atom and 1 F fewer] + HF", "eV": {"r²SCAN+rVV10": -1.25, "HSE06-D3(BJ)": -1.23, "rev-vdW-DF2": -1.0, "RPBE": -0.09, "ωB97M-V": -1.35}, "agreement": "The 4 methods with dispersion agree on the sign, and span 0.35 eV, or 28% of r²SCAN+rVV10's value. RPBE, without dispersion, has the same sign as r²SCAN+rVV10."}, {"quantity": "energy for the atom to leave with its ligands", "definition": "[the surface with 1 acac on its Hf atom and 1 F fewer] → [the surface without its Hf atom and 4 F] + HfF₃(acac)", "eV": {"r²SCAN+rVV10": 4.6, "HSE06-D3(BJ)": 4.16, "rev-vdW-DF2": 3.51, "RPBE": 0.94, "ωB97M-V": 4.66}, "agreement": "The 4 methods with dispersion agree on the sign, and span 1.15 eV, or 25% of r²SCAN+rVV10's value. RPBE, without dispersion, has the same sign as r²SCAN+rVV10."}, {"quantity": "energy for the atom to leave as its plain halide", "definition": "[the starting surface] → [the surface without its Hf atom and 4 F] + HfF₄", "eV": {"r²SCAN+rVV10": 3.65, "HSE06-D3(BJ)": 3.23, "rev-vdW-DF2": 2.69, "RPBE": 0.81, "ωB97M-V": 3.69}, "agreement": "The 4 methods with dispersion agree on the sign, and span 1.00 eV, or 27% of r²SCAN+rVV10's value. RPBE, without dispersion, has the same sign as r²SCAN+rVV10."}, {"quantity": "energy of the whole removal from this site", "definition": "[the starting surface] + Hacac → [the surface without its Hf atom and 4 F] + HfF₃(acac) + HF", "eV": {"r²SCAN+rVV10": 3.35, "HSE06-D3(BJ)": 2.93, "rev-vdW-DF2": 2.52, "RPBE": 0.85, "ωB97M-V": 3.31}, "agreement": "The 4 methods with dispersion agree on the sign, and span 0.83 eV, or 25% of r²SCAN+rVV10's value. RPBE, without dispersion, has the same sign as r²SCAN+rVV10."}, {"quantity": "energy of the whole removal from the bulk crystal", "definition": "[one Hf atom's share of the bulk crystal] + Hacac → HfF₃(acac) + HF", "eV": {"r²SCAN+rVV10": 2.43, "HSE06-D3(BJ)": 2.09, "rev-vdW-DF2": 1.8, "RPBE": 0.53, "ωB97M-V": 2.39}, "agreement": "The 4 methods with dispersion agree on the sign, and span 0.63 eV, or 26% of r²SCAN+rVV10's value. RPBE, without dispersion, has the same sign as r²SCAN+rVV10."}, {"quantity": "energy to take up the last ligand from another reagent", "definition": "[the starting surface] + Sn(acac)₂ → [the surface with 1 acac on its Hf atom and 1 F fewer] + SnF(acac)", "eV": {"r²SCAN+rVV10": -1.48, "HSE06-D3(BJ)": -1.46, "rev-vdW-DF2": -1.26, "RPBE": -0.65, "ωB97M-V": -1.5}, "agreement": "The 4 methods with dispersion agree on the sign, and span 0.24 eV, or 16% of r²SCAN+rVV10's value. RPBE, without dispersion, has the same sign as r²SCAN+rVV10."}, {"quantity": "energy of the whole removal from this site by that reagent", "definition": "[the starting surface] + Sn(acac)₂ → [the surface without its Hf atom and 4 F] + HfF₃(acac) + SnF(acac)", "eV": {"r²SCAN+rVV10": 3.12, "HSE06-D3(BJ)": 2.7, "rev-vdW-DF2": 2.25, "RPBE": 0.29, "ωB97M-V": 3.16}, "agreement": "The 4 methods with dispersion agree on the sign, and span 0.91 eV, or 29% of r²SCAN+rVV10's value. RPBE, without dispersion, has the same sign as r²SCAN+rVV10."}], "states": {"about": "All of these are r²SCAN+rVV10's, unless a key names another method. An atom's number is its place in the cell, and a bonded neighbour is any atom within about 1.3 times the sum of the covalent radii. A slab's gap and edges are those of the whole thin slab at its k-points, surface states and underside included, so they aren't the material's own. Where a molecule has no bound empty level, its LUMO is a state of its box. The dipole is the whole cell's, and is positive where its positive end is on top. Numbers differ from state to state. Positions are those of the reacting atom, its ligands and their bonded neighbours, or of the atoms around a vacancy, with the vacuum along +z.", "each": [{"state": "the starting surface", "formula": "Hf₃₂F₁₂₈", "bonded_neighbours_Å": {"Hf30": "F148 1.87, F128 2.01, F134 2.02, F117 2.02, F139 2.04, F109 2.11"}, "bonds_that_tie_it_to_the_surface_Å": {"Hf30": [2.01, 2.02, 2.02, 2.04, 2.11]}, "bader_charges_e": {"Hf30": 2.91}, "gap_eV": {"r²SCAN+rVV10": 6.05, "HSE06-D3(BJ)": 7.61}, "band_edges_from_the_vacuum_eV": {"r²SCAN+rVV10": {"highest_filled": -10.83, "lowest_empty": -4.78}, "HSE06-D3(BJ)": {"highest_filled": -11.99, "lowest_empty": -4.38}}, "dipole_e_Å": 0.0, "positions_Å": "Hf30 4.20 6.51 17.83; F109 5.38 6.00 16.17; F117 4.10 4.52 18.15; F128 5.95 7.34 18.35; F134 3.69 8.34 17.14; F139 2.76 6.08 16.46; F148 3.32 6.80 19.46"}, {"state": "the surface with 1 acac on its Hf atom and 1 F fewer", "formula": "Hf₃₂C₅H₇O₂F₁₂₇", "other_starts_relaxed_by_dft_lie_higher_by_eV": [0.0, 0.1, 0.29], "bonded_neighbours_Å": {"Hf30": "O160 2.04, O166 2.04, F134 2.05, F128 2.06, F117 2.07, F109 2.09, F139 2.11"}, "bonds_that_tie_it_to_the_surface_Å": {"Hf30": [2.05, 2.06, 2.07, 2.09, 2.11]}, "ligands'_bonds_to_metal_atoms_Å": ["acac: O160–Hf30 2.04, O166–Hf30 2.04"], "rise_from_its_starting_place_Å": 0.04, "bader_charges_e": {"Hf30": 2.89, "O160": -1.23, "O166": -1.24, "sum over the ligands": -0.51}, "gap_eV": {"r²SCAN+rVV10": 3.62, "HSE06-D3(BJ)": 4.54}, "band_edges_from_the_vacuum_eV": {"r²SCAN+rVV10": {"highest_filled": -7.2, "lowest_empty": -3.58}, "HSE06-D3(BJ)": {"highest_filled": -7.7, "lowest_empty": -3.16}}, "dipole_e_Å": 1.01, "positions_Å": "Hf30 4.22 6.52 17.87; F109 5.43 5.96 16.26; F117 3.92 4.47 17.96; F128 5.82 7.81 18.07; F134 3.55 8.33 17.20; F139 2.84 6.07 16.34; O160 5.09 5.96 19.63; C161 4.59 5.30 20.62; C162 5.56 4.51 21.42; C163 3.23 5.33 20.92; C164 2.28 6.04 20.18; C165 0.86 6.13 20.59; O166 2.59 6.66 19.08; H167 5.12 4.15 22.35; H168 6.45 5.11 21.62; H169 5.87 3.66 20.82; H170 2.89 4.81 21.80; H171 0.70 5.73 21.59; H172 0.26 5.55 19.88; H173 0.52 7.16 20.53"}, {"state": "Hacac", "formula": "C₅H₈O₂", "bonded_neighbours_Å": {"H1": "O8 1.03"}, "bader_charges_e": {"H1": 0.65, "O8": -1.2}}, {"state": "HF", "formula": "HF", "bonded_neighbours_Å": {"H1": "F2 0.92"}, "bader_charges_e": {"H1": 0.72, "F2": -0.72}}, {"state": "the surface without its Hf atom and 4 F", "formula": "Hf₃₁F₁₂₄", "other_starts_relaxed_by_dft_lie_higher_by_eV": [0.05, 0.13, 0.31], "bonded_neighbours_Å": {"F136": "Hf30 1.91", "F115": "Hf24 1.88", "Hf21": "F126 1.88, F138 1.89, F108 2.01, F109 2.11, F125 2.13, F112 2.14", "Hf24": "F115 1.88, F140 1.89, F141 2.03, F116 2.07, F121 2.11, F130 2.13", "Hf29": "F143 1.86, F129 2.03, F123 2.05, F128 2.06, F127 2.06, F137 2.08", "Hf22": "F52 2.02, F50 2.03, F112 2.04, F53 2.04, F45 2.08, F118 2.08, F111 2.09", "F126": "Hf21 1.88", "Hf25": "F139 1.88, F131 1.91, F122 2.13, F141 2.14, F117 2.15, F114 2.16, F108 2.20"}, "gap_eV": {"r²SCAN+rVV10": 5.8, "HSE06-D3(BJ)": 7.39}, "dipole_e_Å": -0.1, "positions_Å": "Hf21 -1.84 -3.47 17.81; Hf22 -2.16 -6.42 15.01; Hf24 2.93 2.53 17.92; Hf25 -0.41 0.39 17.89; Hf29 2.57 10.26 16.90; F115 2.97 4.06 19.01; F126 -1.27 -4.56 19.22; F136 2.88 6.15 16.21"}, {"state": "HfF₃(acac)", "formula": "HfC₅H₇O₂F₃", "bonded_neighbours_Å": {"Hf1": "F2 1.90, F3 1.90, F4 1.91, O5 2.08, O11 2.13"}, "bader_charges_e": {"Hf1": 2.79, "F2": -0.71, "F3": -0.71, "F4": -0.72, "O5": -1.26, "O11": -1.26}, "homo_lumo_gap_eV": {"r²SCAN+rVV10": 3.88, "HSE06-D3(BJ)": 4.7}, "positions_Å": "Hf1 11.36 8.15 9.77; F2 11.71 8.98 11.44; F3 11.84 6.32 9.69; F4 12.80 8.89 8.75; O5 10.11 9.02 8.35; C6 8.85 9.11 8.13; C7 8.46 9.88 6.92; C8 7.89 8.52 8.95; C9 8.22 7.79 10.10; C10 7.16 7.18 10.95; O11 9.42 7.60 10.47; H12 7.38 9.93 6.78; H13 8.92 9.43 6.04; H14 8.86 10.89 7.00; H15 6.85 8.64 8.69; H16 7.24 7.60 11.96; H17 7.35 6.11 11.04; H18 6.16 7.35 10.56"}, {"state": "HfF₄", "formula": "HfF₄", "bonded_neighbours_Å": {"Hf1": "F5 1.89, F2 1.89, F4 1.89, F3 1.89"}, "bader_charges_e": {"Hf1": 2.78, "F5": -0.69}}, {"state": "Sn(acac)₂", "formula": "SnC₁₀H₁₄O₄", "bonded_neighbours_Å": {"Sn1": "O8 2.15, O22 2.15, O2 2.26, O16 2.26"}, "bader_charges_e": {"Sn1": 1.45, "O22": -1.25}}, {"state": "SnF(acac)", "formula": "SnC₅H₇O₂F", "bonded_neighbours_Å": {"Sn1": "F2 1.96, O9 2.13, O3 2.13"}, "bader_charges_e": {"Sn1": 1.44, "F2": -0.76, "O9": -1.25}}]}, "run_times": ["r²SCAN+rVV10 relaxation in our DFT code, with the learned potential PET-MAD choosing the steps, 13 runs (155 to 173 atoms): 59 to 200 s each on 16 vCPUs (AMD EPYC).", "r²SCAN+rVV10 single point in our DFT code, with a search for lower electronic states, 13 runs (155 to 173 atoms): 144 to 350 s each on 16 vCPUs (AMD EPYC).", "search for low forms with the learned potential PET-MAD and D3(BJ), 3 runs (155 to 173 atoms): 1,876 to 5,680 s each on 16 vCPUs (AMD EPYC, Intel Xeon).", "search for low forms with the learned potential PET-MAD and D3(BJ), 3 runs (155 to 160 atoms): 2,916 to 3,122 s each on 32 vCPUs (AMD EPYC).", "rev-vdW-DF2 single point in our DFT code, with a search for lower electronic states, 4 runs (155 to 173 atoms): 68 to 121 s each on 16 vCPUs (AMD EPYC).", "RPBE single point in our DFT code, with a search for lower electronic states, 4 runs (155 to 173 atoms): 55 to 80 s each on 16 vCPUs (AMD EPYC).", "HSE06-D3(BJ) single point in our DFT code, with a search for lower electronic states, 3 runs (155 to 173 atoms): 26 to 31 s each on one H200.", "ωB97M-V single point in our DFT code, with a search for lower electronic states, 3 runs (155 to 173 atoms): 72 to 98 s each on one H200.", "search for a molecule's low forms with the learned potential OrbMol-v2, 6 runs (2 to 29 atoms): 16 to 932 s each on 8 vCPUs (AMD EPYC, Intel Xeon).", "r²SCAN+rVV10 relaxation of a molecule in our DFT code, with the learned potential OrbMol-v2 choosing the steps, 6 runs (2 to 29 atoms): 12 to 823 s each on 16 vCPUs (AMD EPYC).", "r²SCAN+rVV10 single point of a molecule in our DFT code, with a search for lower electronic states, 4 runs (2 to 16 atoms): 32 to 57 s each on 8 vCPUs (AMD EPYC).", "rev-vdW-DF2 single point of a molecule in our DFT code, with a search for lower electronic states, 4 runs (2 to 16 atoms): 18 to 34 s each on 8 vCPUs (AMD EPYC).", "RPBE single point of a molecule in our DFT code, with a search for lower electronic states, 4 runs (2 to 16 atoms): 9 to 20 s each on 8 vCPUs (AMD EPYC).", "HSE06-D3(BJ) single point of a molecule in our DFT code, with a search for lower electronic states, 5 runs (5 to 29 atoms): 11 to 19 s each on one H200.", "ωB97M-V single point of a molecule in our DFT code, with a search for lower electronic states, 4 runs (15 to 29 atoms): 21 to 31 s each on one H200.", "HSE06-D3(BJ) single point of a molecule in our DFT code, with a search for lower electronic states (2 atoms): 19 s on 8 vCPUs (AMD EPYC).", "ωB97M-V single point of a molecule in our DFT code, with a search for lower electronic states (2 atoms): 66 s on 8 vCPUs (AMD EPYC).", "HSE06-D3(BJ) single point in our DFT code, with a search for lower electronic states (155 atoms): 26 s on one H100.", "ωB97M-V single point in our DFT code, with a search for lower electronic states (155 atoms): 77 s on one H100.", "r²SCAN+rVV10 single point of a molecule in our DFT code, with a search for lower electronic states, 2 runs (18 to 29 atoms): 47 to 53 s each on 16 vCPUs (AMD EPYC).", "rev-vdW-DF2 single point of a molecule in our DFT code, with a search for lower electronic states, 2 runs (18 to 29 atoms): 28 to 32 s each on 16 vCPUs (AMD EPYC).", "RPBE single point of a molecule in our DFT code, with a search for lower electronic states, 2 runs (18 to 29 atoms): 17 to 19 s each on 16 vCPUs (AMD EPYC).", "ωB97M-V single point of a molecule in our DFT code, with a search for lower electronic states (5 atoms): 17 s on one H100.", "r²SCAN+rVV10 single point of the bulk crystal in our DFT code, with a search for lower electronic states (30 atoms): 32 s on 16 vCPUs (AMD EPYC).", "rev-vdW-DF2 single point of the bulk crystal in our DFT code, with a search for lower electronic states (30 atoms): 13 s on 16 vCPUs (AMD EPYC).", "RPBE single point of the bulk crystal in our DFT code, with a search for lower electronic states (30 atoms): 12 s on 16 vCPUs (AMD EPYC).", "HSE06-D3(BJ) single point of the bulk crystal in our DFT code, with a search for lower electronic states (30 atoms): 26 s on one H200.", "ωB97M-V single point of the bulk crystal in our DFT code, with a search for lower electronic states (30 atoms): 43 s on one H200."]}